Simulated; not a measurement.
{"formula": "Tl2PdCl4", "space_group": "P4/mmm", "property": "large polarons", "method": {"name": "r²SCAN+rVV10, by Fröhlich's model and Feynman's solution of it, from the band masses, the Born charges and the vibrations at Γ, with the response to a field in r²SCAN", "program": "dft", "known_error": "In our tests on six simple semiconductors and halides, the electrons' coupling lay within 20% of the value that follows from measurements in five (listed by Devreese, arXiv:cond-mat/0004497) and was half of it in CuCl (whose measured phonon we took from memory), and holes, edges of d or f bands and compounds of Pb, Bi or Po weren't tested."}, "notes": ["Spin–orbit coupling is left out. Where an edge is made of the levels of Tl, other than s levels, it can change that carrier's mass severalfold, and the other values change with the mass.", "Masses are in electron masses, at the polar phonons' energy from each band edge, and α is the Fröhlich coupling. The model leaves out short-range forces, which can trap a carrier whatever its α."], "caution": "Some of these results are doubtful; see the notes after them.", "values": {"electron_frohlich_coupling": 5.13, "electron_polaron_binding_meV": 79, "electron_polaron_mass_m_e": null, "hole_frohlich_coupling": 3.8, "hole_polaron_binding_meV": 57, "hole_polaron_mass_m_e": 1.3, "mean_longitudinal_polar_phonon_meV": 14}, "structure": {"cell": {"a": 7.081, "c": 4.136}, "sites": [["Tl", "2e", 0, 0.5, 0.5], ["Pd", "1a", 0, 0, 0], ["Cl", "4j", 0.2312, 0.2312, 0]], "relaxed_in": "r²SCAN+rVV10", "starting_structure": "a measured one from the Crystallography Open Database"}, "ground_state": {"method": "r²SCAN+rVV10", "program": "dft", "energy_above_hull_meV_per_atom": 11, "magnetic_order": "none"}, "notes_on_the_results": {"notes": ["ε∞ is 3.81 and ε₀ is 10.0, and 1/ε∞ − 1/ε₀, as a mean over directions, is 0.163. The longitudinal polar modes that screen most lie between 10 and 23 meV.", "Electrons, at M: the conductivity mass is 0.86, and α uses ⟨√m⟩² = 0.96. Summed over the polar modes, α is 5.13, and with a mean phonon of 14 meV the length √(ħ/2mω) is 16.7 Å. The polaron is bound by 79.0 meV, and its mass is 5.1. With the band's anisotropy, the coupling is taken to add to the polaron's mass as α = 5.77 would in a round band. By direction and band, the masses run from about 0.63 to 3.0 or more, so one mass stands for them only roughly. The polaron's mass counts as no value, since at so strong a coupling it rises steeply with any error in α, and the carrier may trap itself.", "Holes, at Γ: the conductivity mass is 0.54, and α uses ⟨√m⟩² = 0.55. Summed over the polar modes, α is 3.80, and with a mean phonon of 14 meV the length √(ħ/2mω) is 22.2 Å. The polaron is bound by 56.7 meV, and its mass is 1.3.", "With so narrow a calculated gap, ε∞ and a light band's mass can be far off, and the polarons' values with them.", "The remaining notes are on the crystal's structure and ground state.", "Its volume ends 6% smaller than in the measured structure from which it began, which is beyond the usual error.", "In our tests on compounds of Rh, Ir, Pd, Pt or Au with oxygen or a halogen, so narrow a gap in r²SCAN+rVV10 was typically 45 to 65% narrower than HSE06's, which may itself be too wide."]}, "run_times": {"this_property": ["r²SCAN+rVV10 finite-difference Γ-point phonons with their ground state (7 atoms, 72 k-points): 19 s on 16 vCPUs (AMD EPYC).", "r²SCAN DFPT permittivity and Born charges with their ground state (7 atoms, 72 k-points, further k-points of its own for the field's response): 21 s on 4 vCPUs (AMD EPYC).", "r²SCAN+rVV10 single point with band energies, 2 runs (7 atoms, 108 k-points, bands at 49 k-points): 10 to 12 s each on 4 vCPUs (AMD EPYC).", "Together these used 7.9 vCPU-minutes."]}}